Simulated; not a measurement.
{"formula": "MnNiRhIn", "space_group": "F-43m", "property": "magnetic moments under pressure", "method": {"name": "r²SCAN, from cells of slightly less and more volume with the shape and atoms relaxed, at 0 K", "program": "dft", "known_error": "In our tests of r²SCAN on three strongly magnetic metals, the net moment's fall with pressure was within 12% of the measured one in two of them, but three times too small in YFe₂, and in 29 crystals whose d ln m/d ln V was 1 or more, another meta-GGA found no magnetic order in half, and typically differed by a factor of two in the rest."}, "notes": ["The remaining notes are on the crystal's structure and ground state.", "r²SCAN can give a metal moments that are too large, or that the real one lacks, and can choose the wrong order."], "values": {"log_moment_slope_with_log_volume": 0.35, "hydrostatic_bulk_modulus_GPa": 158}, "structure": {"cell": {"a": 6.161}, "sites": [["Mn", "4a", 0, 0, 0], ["Ni", "4c", 0.25, 0.25, 0.25], ["Rh", "4d", 0.75, 0.75, 0.75], ["In", "4b", 0.5, 0.5, 0.5]], "relaxed_in": "r²SCAN", "starting_structure": "a calculated one from the Open Quantum Materials Database"}, "ground_state": {"method": "r²SCAN", "program": "dft", "energy_above_hull_meV_per_atom": 40, "magnetic_order": "ferromagnetic"}, "notes_on_the_results": {"notes": ["With 2% less and more volume (steps of 0.02 in ln V), and the shape and atoms relaxed, in the same magnetic order, the pressure changes by +3.31 and −2.99 GPa, which is a bulk modulus of 158 GPa.", "The integral of the spin density's size, which is 1.38 μB per atom, changes by −0.70% when squeezed and by +0.69% when stretched, so d ln m/d ln V is 0.35. The net moment changes by −0.023 and +0.024 μB per formula unit."]}, "run_times": {"this_property": ["r²SCAN relaxation in a fixed cell, 3 runs (4 atoms, 15×15×15 k-mesh, spin-polarised, 1 step): 12 to 17 s each on 16 vCPUs (Intel Xeon), summing to 44 s."]}}